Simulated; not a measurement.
{"formula": "Mg2Pt5Cu", "space_group": "I4/mmm", "property": "optical response and colour of a metal", "method": {"name": "r²SCAN", "program": "dft", "known_error": "In our tests on 21 metals, its reflectance near 633 nm missed the measured one by 4 percentage points in the median, but by 19 to 28 in copper, TiN and AuAl₂, and in an earlier test by 38 in VN."}, "notes": ["The spectrum is that of independent particles, without local fields or spin–orbit coupling. The free electrons' damping isn't calculated, but taken as 0.1 eV. The transitions between bands are smeared by 0.1 eV, and their lifetimes, which would smooth peaks and dips, are left out.", "A reflectance is a flat surface's at normal incidence, and the colour is that of its mirror reflection in daylight. They and ε are means over polarisations. The film is free-standing and has that mean ε, and the sunlight is AM1.5G. The sphere is far smaller than the wavelength, and a value for a range is a mean over photon energy. The dip is the lowest clear local minimum from 390 to 750 nm, and its place is only rough.", "The lowest plasmon is taken as the first energy at which ε₁ rises through zero with an ε₂ under 2, or under 5 if that zero is sharp."], "values": {"unscreened_plasma_energy_of_free_electrons_eV": 5.91, "least_unscreened_plasma_energy_over_polarisations_eV": 5.7, "polarisation_of_plasmon_and_onset": "none, as they are those of the mean ε", "lowest_plasmon_eV": null, "interband_onset_eV": null, "reflectance_percent": {"450 nm": 62, "550 nm": 61, "633 nm": 60, "650 nm": 60}, "permittivity_at_633_nm": {"ε1": -5.2, "ε2": 21}, "dip_in_reflectance": {"wavelength_nm": 630, "reflectance_percent": 60}, "interband_ε2": {"0.5 eV": 64, "0.75 eV": 44, "1 eV": 27, "1.25 eV": 24, "1.5 eV": 25, "2 eV": 21, "3 eV": 11, "5 eV": 5.5}, "plasmonic_quality_−ε1/ε2_at_633_nm": 0.24, "colour_CIELAB": {"L*": 82, "a*": -1, "b*": -1, "C*": 1}, "sunlight_absorbed_by_an_opaque_piece_percent": 33, "daylight_through_a_10_nm_film_percent": 20, "width_of_hyperbolic_range_eV": 0.0, "absorption_of_a_small_sphere_in_water_um2_per_um3": {"400 to 700 nm": 16, "700 to 1350 nm": 4.8}, "mean_interband_ε2_from_800_to_2500_nm": 34}, "structure": {"cell": {"a": 5.572, "c": 7.637}, "sites": [["Mg", "4c", 0, 0.5, 0], ["Pt", "2a", 0, 0, 0], ["Pt", "8f", 0.25, 0.25, 0.25], ["Cu", "2b", 0, 0, 0.5]], "relaxed_in": "r²SCAN", "starting_structure": "a guess, made by putting other elements into another crystal's structure, and relaxing or resizing it with learned potentials"}, "ground_state": {"method": "r²SCAN", "program": "dft", "energy_above_hull_meV_per_atom": 0, "magnetic_order": "none"}, "notes_on_the_results": {"notes": ["The free electrons' plasma energy is 5.91 eV (6.0 across c and 5.7 along c). The mean ε₁ first rises through zero at 8.33 eV, but with an ε₂ of 3.4 that is too damped to count as a plasmon. With such a loss a zero counts only if its width is under a fifth of its energy, and this one's width is more than that energy. The mean ε has no plasmon up to 24 eV.", "The mean ε₂ of the transitions between bands is already over 1 at 0.3 eV, the lowest energy that is looked at, so no onset is given.", "At 633 nm, depending on the polarisation, it reflects 58% across c and 64% along c, a contrast of 6 points.", "The absorption of a small sphere of it in water has no strong, clear peak between 0.5 and 5 eV, but rises to 83 μm² per μm³ by 5 eV. The sphere's plasmon needs ε₁ near −3.5 and a small ε₂."]}, "run_times": {"this_property": ["r²SCAN single point with independent-particle optics (8 atoms, 8×8×8 k-mesh, 128 bands, k·p interpolation between the k-points): 1.7 min on 4 vCPUs (AMD EPYC)."]}}